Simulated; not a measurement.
{"formula": "LaPtAs", "space_group": "I4_1md", "property": "band gap", "method": {"name": "HSE06, without phonons or spin–orbit coupling, but for the values that name the coupling", "program": "dft", "known_error": "In our tests HSE06 closed several narrow gaps, of up to 0.3 eV, and an optical one of 0.75 eV. A zero can also be false where the real crystal has a lower symmetry."}, "caution": "The crystal's structure or ground state is in some doubt; see the notes after the results.", "structure": {"cell": {"a": 4.242, "c": 15.16}, "sites": [["La", "4a", 0, 0, 0], ["Pt", "4a", 0, 0, 0.417], ["As", "4a", 0, 0, 0.5828]], "relaxed_in": "r²SCAN", "starting_structure": "a calculated one from the Alexandria database"}, "values": {"band_gap_eV": 0.0, "band_gap_with_spin_orbit_eV": 0.0}, "ground_state": {"method": "r²SCAN", "program": "dft", "energy_above_hull_meV_per_atom": 26, "band_gap_eV": 0.0, "band_gap_with_spin_orbit_eV": 0.0, "magnetic_order": "none"}, "notes_on_the_results": {"notes": ["When HSE06 is made self-consistent with spin–orbit coupling, there is still no gap.", "The remaining notes are on the crystal's structure and ground state.", "The crystal lies 26 meV per atom above another structure of this formula, one built by analogy with a form of SmPtAs, in space group P6_3/mmc."]}, "run_times": {"this_property": ["HSE06 single point with band energies (6 atoms, 147 k-points, bands at 11 k-points): 16 s on 16 vCPUs (AMD EPYC).", "r²SCAN+SOC single point with band energies (6 atoms, 243 k-points, with a search for the band edges over many further k-points): 9 s on 16 vCPUs (AMD EPYC).", "HSE06+SOC single point with band energies (6 atoms, 147 k-points, bands at 5 k-points): 7.6 min on 16 vCPUs (Intel Xeon).", "Together these used 2.1 vCPU-hours."]}}